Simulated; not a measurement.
{"formula": "DyMg2", "space_group": "P6_3/mmc", "property": "Bader charges", "method": {"name": "r²SCAN, with Bader's analysis of the density", "program": "our DFT code", "known_error": "In our tests on ten compounds of lanthanides with 4f in the core, our DFT code's charge on the lanthanide was 0.03 to 0.08 e higher than VASP's, and no other element's differed by more."}, "notes": ["A Bader charge is not an oxidation state: in a salt it's usually smaller, and in an alloy it also counts how the atoms share the space.", "Our own script averages the atoms' charges, and gives any maximum of the density on a bond between two like atoms of a non-metal or metalloid to those atoms.", "Electrons between the atoms, as in an electride, count as an atom's unless the density has a maximum there.", "The remaining notes are on the crystal's structure and ground state.", "Dy is calculated as trivalent, with its 4f electrons held in the core, so their moment and levels are left out. Its PAW file is pslibrary's, regenerated with an added f projector that was set by agreement with VASP."], "caution": "Some of these results are doubtful; see the notes after them.", "structure": {"cell": {"a": 6.037, "c": 9.792}, "sites": [["Dy", "4f", "1/3", "2/3", 0.0649], ["Mg", "2a", 0, 0, 0], ["Mg", "6h", 0.8291, 0.6582, 0.25]], "relaxed_in": "r²SCAN", "starting_structure": "a measured one from the Crystallography Open Database"}, "values": {"mean_charges_e": {"Dy": 0.87, "Mg": null}, "mean_basin_volumes_Å3": {"Dy": 26.4, "Mg": 23.6}, "electrons_outside_the_atoms_per_formula_unit": null}, "ground_state": {"method": "r²SCAN", "program": "our DFT code", "energy_above_hull_meV_per_atom": 0, "magnetic_order_without_4f_moments": "none"}, "notes_on_the_results": {"notes": ["The density has maxima away from the nuclei, whose 0.39 electrons per formula unit belong to no atom.", "Some are so faint that a small change of the density could remove them. Mg has −0.24 e with them and about −0.43 without, so its charge is not settled.", "The basins leave out 5% of the cell, where the density is under 0.001 electrons per bohr³ or belongs to no atom."]}, "run_times": {"this_property": ["Our DFT code, r²SCAN single point with Bader charges (12 atoms, 320 k-points): 1.7 min on 4 vCPUs (AMD EPYC)."]}}